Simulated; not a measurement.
{"formula": "AgAsS2", "space_group": "R-3", "property": "refractive index and optical absorption", "method": {"name": "r²SCAN by independent particles, moved to HSE06's gap, without excitons, local fields, phonons or spin–orbit coupling", "program": "dft", "known_error": "In our tests on 54 crystals with direct gaps over 1.2 eV, it missed the refractive index measured below the gap by 3% on average, while Abbe numbers were about a quarter too high, and absorption near the edge was often only half the measured."}, "notes": ["Local fields, which are strong in a molecule or a molecular ion, would lower the index most along its bonds, and can halve the birefringence.", "The onsets share the error of HSE06's gap. In our tests on 80 compounds of Cu or Ag, HSE06 missed the measured gap by 0.35 eV on average, and was usually too narrow.", "Coordinates of k are in the reciprocal axes of the conventional cell.", "The remaining notes are on the crystal's structure and ground state.", "r²SCAN puts Cu's and Ag's filled d levels too high, so such a compound's gap is typically 0.6 to 1.1 eV too narrow, and can close."], "values": {"refractive_index_at_long_wavelengths": 2.75, "electronic_permittivity": 7.57, "refractive_index_at_589_nm": 3.03, "refractive_index_at_589_nm_by_polarisation": {"across c": 3.17, "along c": 2.73}, "birefringence_at_long_wavelengths": 0.341, "birefringence_at_589_nm": 0.439, "abbe_number": null, "onset_of_direct_absorption_at_1_per_μm_eV": 2.49, "onset_above_band_gap_eV": 0.15, "onset_of_direct_absorption_at_10_per_μm_eV": 3.01, "direct_absorption_at_589_nm_per_μm": 0, "efficiency_of_an_ideal_solar_cell_0.5_μm_thick_by_direct_absorption_percent": 11.3}, "measured": ["Measured: refractive index 2.6 (trechmannite, at 671 nm, lithium light).", "Measured: refractive index 2.6 (trechmannite, single crystal, at 589 nm, in the basal plane).", "Measured: size of the birefringence 0.05 (trechmannite, at 589 nm)."], "structure": {"cell": {"a": 13.924, "c": 9.473}, "sites": [["Ag", "18f", -0.0013, 0.4144, 0.1805], ["As", "18f", 0.0443, 0.8801, 0.7995], ["S", "18f", 0.0244, 0.5839, 0.329], ["S", "18f", 0.0424, 0.8811, 0.3161]], "relaxed_in": "r²SCAN", "starting_structure": "a measured one from the Crystallography Open Database"}, "ground_state": {"method": "r²SCAN", "program": "dft", "energy_above_hull_meV_per_atom": 0, "magnetic_order": "none"}, "notes_on_the_results": {"notes": ["Every transition is moved up by 0.65 eV, which makes the least direct gap 2.49 eV, as in HSE06. The band gap in HSE06 is 2.34 eV, and without phonons nothing is absorbed between the two.", "The transition across r²SCAN's least direct gap, at a point near k = (0.07, 0.53, 0.53), is weak: its Kane energy 2|p|²/m is 0.08 eV, as a mean over polarisations (0.12 across c and 0.00 along c). The first transition at that point whose mean Kane energy is 1 eV or more lies 1.09 eV higher.", "The polarisations' onsets lie close together: their spread, from where one reaches 1 per μm to where all do, is 0.02 eV.", "Up to 9 eV, the mean ε₂, smoothed, has a peak of 11 at 4.3 eV.", "The mean index rises by 0.3419 from 656 to 486 nm, for an Abbe number of 5.9, which doesn't count, since the crystal absorbs at or near those wavelengths.", "Sunlight (AM1.5G) offers 8.3 mA/cm² above the band gap of 2.34 eV, of which a film 500 nm thick on a mirror, with no reflection at its front, absorbs 6.1 by direct transitions. With only the radiative loss of a perfect absorber with that gap, a film's efficiency would be 11.3%."]}, "run_times": {"this_property": ["HSE06 single point with band energies (24 atoms, 3×3×3 k-mesh, bands at 4 k-points): 43 s on 16 vCPUs (AMD EPYC).", "r²SCAN single point with independent-particle optics, 2 runs (24 atoms, 28 k-points): 33 s (1 k-point for the optics, 40 empty bands) and 13 min (100 empty bands) on 4 vCPUs (AMD EPYC).", "Together these used 64 vCPU-minutes."]}}